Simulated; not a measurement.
{"formula": "Ca2FeReO6", "space_group": "P2_1/c", "property": "band gap", "method": {"name": "HSE06, without phonons or spin–orbit coupling", "program": "dft", "known_error": "In our tests on 44 magnetic insulators of 3d metals, HSE06 missed the measured gap, mostly an edge of absorption, by 0.7 eV on average, and was usually too wide."}, "notes": ["Those differ slightly, which adds to the error of any difference between the runs, and can by itself fail a check.", "The least direct gap is taken within one spin.", "HSE06's band edges were sought on its k-mesh, at points where the ground state's bands lie at or near their edges, and where its own levels pointed to a narrower gap. So a place that symmetry doesn't fix is usually taken from those bands, and is only rough.", "Spin–orbit coupling, which is left out, may change this gap.", "An atomic sphere holds only a third to three quarters of a 4d or 5d ion's spin.", "Coordinates of k are in the reciprocal axes of the conventional cell.", "The remaining notes are on the crystal's structure and ground state.", "The magnetic orders were compared without spin–orbit coupling, which is strong on Re, and can change which is lowest.", "r²SCAN+U can choose the wrong magnetic order, or give one to a crystal that really has none."], "caution": "Some of these results are doubtful; see the notes after them.", "structure": {"cell": {"a": 5.416, "b": 5.641, "c": 9.308, "beta": 124.95}, "sites": [["Ca", "4e", 0.2325, 0.0593, 0.7465], ["Fe", "2a", 0, 0, 0], ["Re", "2d", 0.5, 0, 0.5], ["O", "4e", 0.1619, 0.1896, 0.4518], ["O", "4e", 0.2736, 0.7215, 0.4515], ["O", "4e", 0.3489, 0.0298, 0.2543]], "relaxed_in": "r²SCAN+U (U = 2.5 eV on Fe)", "starting_structure": "a calculated one from the Materials Project"}, "values": {"band_gap_eV": 0.85, "gap_type": "indirect", "valence_top_at": "near k = (0.5, 0.43, 0)", "conduction_bottom_at": "Γ", "least_direct_gap_eV": 1.02, "least_direct_gap_at": "near k = (0.5, 0.38, 0)", "band_gap_with_spin_orbit_eV": null, "sizes_of_the_largest_moments_within_atomic_spheres_μB": {"Fe": 3.45, "Re": 0.44}}, "measured": ["Measured: band gap 0.05 eV (monoclinic double perovskite, approximate, below 150 K, photoelectron spectroscopy).", "Measured: ordered moment 4.2 μB (monoclinic double perovskite, low-temperature phase 2, for Fe, 2 K, neutron powder diffraction).", "Measured: ordered moment -0.81 μB (monoclinic double perovskite, low-temperature phase 1, for Re, 2 K, neutron powder diffraction).", "Measured: ordered moment 4 μB (for Fe, give or take 0.2, in one of two coexisting monoclinic phases, at 2 K, by neutron diffraction, on a powder).", "Measured: ordered moment 4 μB (monoclinic double perovskite, low-temperature phase 1, for Fe, 2 K, neutron powder diffraction)."], "ground_state": {"method": "r²SCAN+U", "program": "dft", "energy_above_hull_meV_per_atom": 0, "band_gap_eV": 0.14, "band_gap_with_spin_orbit_eV": 0.16, "magnetic_order": "ferrimagnetic"}, "notes_on_the_results": {"notes": ["Both edges belong to the minority spin.", "HSE06's state is the lower of two that were found with the d or f orbitals filled differently, by 9 meV per atom.", "HSE06 can hold up moments and open a false gap in a compound of a 4d or 5d metal that is really a metal, as many ruthenates and molybdates are.", "HSE06 with spin–orbit coupling isn't set up here for magnets. The change that the coupling makes in r²SCAN+U would leave a gap of 0.87 eV, but what it does to this partly filled shell there needn't hold in HSE06."]}, "run_times": {"this_property": ["HSE06 single point with band energies (20 atoms, 36 k-points, bands at 10 k-points, spin-polarised): 88 s on 16 vCPUs (AMD EPYC).", "PBEsol+U single point, 2 runs (20 atoms, 12 k-points, spin-polarised): 10 to 11 s each on 4 vCPUs (AMD EPYC).", "PBEsol+U search for the lowest filling of the orbitals (20 atoms, 12 k-points, spin-polarised, light settings): 89 s on 4 vCPUs (AMD EPYC).", "HSE06 single point with band energies, 4 runs (20 atoms, 36 k-points, spin-polarised): from 5.4 min (bands at 16 k-points) to 10 min (bands at 17 k-points) on 16 vCPUs (AMD EPYC), summing to 32 min.", "Together these used 9.1 vCPU-hours."]}}